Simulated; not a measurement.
{"formula": "SrCaFe2As2F2", "space_group": "P4mm", "property": "lattice thermal conductivity", "of": {"temperature_K": 600}, "method": {"name": "the phonons' Boltzmann equation with three-phonon, four-phonon and isotope scattering but none by spins, and wave-like tunnelling between branches, on forces from r²SCAN", "program": "The DFT code, phono3py 4.13 and FourPhonon 1.3, with our own scripts for the force constants", "known_error": "In our test of r²SCAN near 300 K on 44 crystals that are bonded in three dimensions, it lay typically 13% above single crystals' measured values and 50% above polycrystals', and one in ten was off by a factor of 2. None of those was a metal or a magnet, or held hydrogen."}, "notes": ["Sr and Ca are ordered here on sites with like surroundings, over which a real sample may mix them at random. The conductivity is the ordered model's. Scattering by disorder is left out, so the disordered alloy's may be several times lower, above all where it mixes unlike masses.", "The conductivity is a mean over directions, for the perfect lattice as it is at 0 K, whether or not that survives to this temperature.", "The force constants were fitted to the forces in 68 randomly displaced supercells, with Born charges found by perturbation theory with PBEsol+U, on the crystal as relaxed in that, with a U of 3.5 eV on Fe.", "The strongest bonds set the cubic forces' share, which says little of a loosely held atom.", "The carriers' medians are weighted by the heat that each mode carries, and that of the free path needn't be the product of the other two. These medians follow whichever modes still carry the heat, so more scattering can raise them.", "Branches are counted from the lowest at each wavevector.", "The phonons' mesh has 1,183 wavevectors, and a listed mode's share of the heat is that of all its equivalent wavevectors together. The modes nearest Γ also stand for the longer waves that the mesh misses, so their shares, and those of the lowest frequencies, depend on the mesh. The four-phonon rates are sampled at random, so the lifetime and share of a mode that is scattered mostly that way can be far off.", "Tunnelling between branches is in the conductivity, and is left out of the shares of the heat and of the medians.", "An element's sites are numbered in the order in which the structure lists them.", "The heat capacity and the diffusivity too are the vibrations' alone.", "Wavevectors q are in the reciprocal axes of the conventional cell.", "The remaining notes are on the crystal's structure and ground state.", "In square sheets of Fe in tetrahedra, r²SCAN gives moments that are too large, and often a gap. Real crystals with such sheets are mostly metals, with smaller moments or, as in FeSe and LiFeAs, no magnetic order.", "r²SCAN can choose the wrong magnetic order, or give one to a crystal that really has none."], "caution": "The crystal's structure or ground state is in some doubt; see the notes after the results.", "values": {"conductivity_W_per_m_K": 2.5, "conductivity_by_axis_W_per_m_K": {"a": 2.9, "b": 2.9, "c": 1.8}, "isotopically_pure_conductivity_W_per_m_K": 2.5, "conductivity_in_100_nm_grains_W_per_m_K": 2.0, "conductivity_by_axis_within_one_100_nm_grain_W_per_m_K": {"a": 2.4, "b": 2.4, "c": 1.2}, "frequency_below_which_heat_is_carried_in_100_nm_grains_cm-1": {"50%": 72, "90%": 216}, "percent_of_heat_by_the_lowest_three_branches_in_100_nm_grains": 64, "lattice_thermal_diffusivity_mm2_per_s": 1.1, "isochoric_heat_capacity_MJ_per_m3_K": 2.33, "heat_carriers": {"median_free_path_nm": 11, "median_speed_km_per_s": 2.5, "median_lifetime_ps": 4.1, "percent_of_heat_capacity_that_carries_half_the_heat": 1.4}, "frequency_below_which_heat_is_carried_cm-1": {"50%": 62, "90%": 199}, "percent_of_heat_by_frequency_cm-1": {"0 to 50": 40, "50 to 100": 35, "100 to 150": 10, "150 to 200": 5, "200 to 250": 4, "250 to 300": 3, "over 300": 3}, "percent_of_heat_by_branch": {"1": 26, "2": 16, "3": 28, "4": 3, "5": 4, "6": 3, "7 to 24": 19}, "modes_that_carry_the_most_heat": [{"branch": 3, "at": "q = (1/13, 0, 0)", "equivalent_wavevectors": 4, "frequency_cm-1": 32, "speed_km_per_s": 4.9, "lifetime_ps": 25, "percent_of_heat": 5.2}, {"branch": 3, "at": "q = (0, 0, 1/7)", "equivalent_wavevectors": 2, "frequency_cm-1": 23, "speed_km_per_s": 4.3, "lifetime_ps": 67, "percent_of_heat": 4.2}, {"branch": 1, "at": "q = (1/13, 0, 1/7)", "equivalent_wavevectors": 8, "frequency_cm-1": 21, "speed_km_per_s": 2.5, "lifetime_ps": 40, "percent_of_heat": 3.4}, {"branch": 3, "at": "q = (1/13, 0, 1/7)", "equivalent_wavevectors": 8, "frequency_cm-1": 42, "speed_km_per_s": 4.7, "lifetime_ps": 8.9, "percent_of_heat": 2.8}, {"branch": 3, "at": "q = (1/13, 1/13, 0)", "equivalent_wavevectors": 4, "frequency_cm-1": 44, "speed_km_per_s": 4.7, "lifetime_ps": 12, "percent_of_heat": 1.8}, {"branch": 1, "at": "q = (1/13, 0, 0)", "equivalent_wavevectors": 4, "frequency_cm-1": 18, "speed_km_per_s": 2.8, "lifetime_ps": 26, "percent_of_heat": 1.7}, {"branch": 1, "at": "q = (1/13, 0, 2/7)", "equivalent_wavevectors": 8, "frequency_cm-1": 32, "speed_km_per_s": 2.7, "lifetime_ps": 20, "percent_of_heat": 1.6}, {"branch": 2, "at": "q = (1/13, 0, 1/7)", "equivalent_wavevectors": 8, "frequency_cm-1": 24, "speed_km_per_s": 2.8, "lifetime_ps": 14, "percent_of_heat": 1.5}], "heat_capacity_weighted_anharmonic_linewidth_percent_of_frequency": 3.3, "that_linewidth_without_four_phonon_scattering_percent": 1.8, "cubic_forces_at_classical_thermal_displacements_percent_of_harmonic": 29, "four_phonon_percent_of_heat_carrying_phonons_scattering": 26, "tunnelling_percent_of_conductivity": 9}, "structure": {"cell": {"a": 3.978, "c": 8.791}, "sites": [["Sr", "1a", 0, 0, 0], ["Ca", "1b", 0.5, 0.5, 0.3082], ["Fe", "2c", 0.5, 0, 0.6487], ["As", "1a", 0, 0, 0.488], ["As", "1b", 0.5, 0.5, 0.811], ["F", "2c", 0.5, 0, 0.1664]], "relaxed_in": "r²SCAN", "starting_structure": "a calculated one from the Open Quantum Materials Database"}, "ground_state": {"method": "r²SCAN", "program": "dft", "energy_above_hull_meV_per_atom": 4, "magnetic_order": "antiferromagnetic"}, "notes_on_the_results": {"notes": ["The forces are those of the antiferromagnetic state that was calculated, at 0 K. Its spins then have less symmetry than the crystal, so the fit averages the force constants over their domains, and misses the harmonic forces by 7.6%. Heat that the spins carry is left out, and so is their scattering of phonons. That scattering would lower the lattice's part, above all where the spins are disordered. In our test at 300 K, MnF₂, MnO and MnTe, and NiO and Fe₂O₃ with a U, came out at 0.7 to 1.4 times their measured conductivities, but Cr₂O₃ at 3.4 times.", "The conductivity would be 40% higher without four-phonon scattering, and 2% lower in the relaxation-time approximation.", "Our own correction for the longest sound waves, which phono3py's mesh samples poorly, gives 10% of the conductivity.", "The grains' walls are taken to scatter every phonon. The conductivity in grains includes 0.22 W/(m K) of tunnelling, which was calculated again with the walls' scattering added to the modes' widths. The values by axis within one grain include tunnelling.", "Tunnelling isn't calculated again for the mean values without four-phonon scattering and with one isotope of each element, but is held at 0.22 W/(m K).", "By the fitted force constants, the lowest optical mode at Γ is 89 cm⁻¹, moving the atoms mostly perpendicular to c, with 35% of its kinetic energy on Sr, 22% on Fe, 21% on As (20% on As1) and 12% on F; and the lowest mode of the waves that double the cell, at Z, is 49 cm⁻¹, moving the atoms mostly perpendicular to c, with 47% of its kinetic energy on As (25% on As2 and 23% on As1) and 42% on Fe. A mode can be low because its atoms are heavy, so these shares needn't show which atom is held most loosely.", "A separate calculation of its harmonic spectrum, by frozen waves, found no imaginary mode at its own wavevectors.", "The remaining notes are on the crystal's structure and ground state.", "In its magnetic order, a distortion strains the crystal by up to 1.5%, which is averaged out in the structure that is given."]}, "run_times": {"this_property": ["Drawing of randomly displaced supercells: 1 s on 4 vCPUs (AMD EPYC).", "r²SCAN single point, 72 runs (spin-polarised): from 25 s (48 atoms, 18 k-points) to 5.4 min (80 atoms, 48 k-points) on 16 vCPUs, summing to 2.2 h.", "PBEsol+U single point, 5 runs (16 atoms, spin-polarised): from 15 s (32 k-points) to 78 s (147 k-points) on 4 vCPUs (AMD EPYC), summing to 2.6 min.", "PBEsol+U single point (16 atoms, 192 k-points, spin-polarised): 21 s on 16 vCPUs (AMD EPYC).", "PBEsol+U search for the lowest filling of the orbitals (16 atoms, 9 k-points, spin-polarised, light settings): 28 s on 4 vCPUs (AMD EPYC).", "PBEsol+U relaxation (16 atoms, 64 k-points, spin-polarised, 5 steps): 17 s on 16 vCPUs (AMD EPYC).", "PBEsol+U single point with band energies, 3 runs (16 atoms, 147 k-points, spin-polarised): from 21 s (bands at 24 k-points) to 47 s (bands at 95 k-points) on 16 vCPUs (AMD EPYC), summing to 90 s.", "PBEsol+U DFPT permittivity and Born charges with their ground state (16 atoms, 147 k-points, 392-point k-mesh for the density and further k-points of its own for the field's response, spin-polarised): 3.1 min on 32 vCPUs (AMD EPYC).", "phono3py and FourPhonon, phonon Boltzmann transport with three-phonon scattering and randomly sampled four-phonon processes, after a fit of force constants to given forces (8 atoms, 1,183 three-phonon q-points): 2.1 min on 16 vCPUs (AMD EPYC).", "Together these used 38 vCPU-hours."]}}